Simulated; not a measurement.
{"material": "amorphous La₅₄Y₂₄Al₂₂ oxynitride with 39% N", "nominal_atomic_percent": {"Al": 9.76, "La": 23.94, "N": 21.71, "O": 33.95, "Y": 10.64}, "how_its_cells_were_made": "The learned potential PET-MAD-S 1.6 cooled 6 melts of about 97 atoms (starting temperature 3600 to 4300 K) at 80 to 96 K/ps, with its pressure corrected to DFT's, to 45% of their starting temperature, and then to 300 K in a few ps. VASP, in r²SCAN+rVV10 without spin, then relaxed each glass's atoms and volume at 0 K. Springs kept the hot anions from pairing. So fast a quench leaves more disorder than a real glass has, and the composition may really crystallise or unmix.", "cell": "Number 1 of 6. One cell's values scatter about the glass's.", "atoms_in_the_cell": {"Al": 10, "La": 23, "N": 21, "O": 33, "Y": 10}, "structure": {"method": "A learned potential's quench, last relaxed in r²SCAN+rVV10 by our DFT code.", "cubic_cell_side_angstrom": 11.531, "positions_angstrom": {"Al": [[1.46, 8.62, 7.58], [7.58, 0.84, 1.97], [10.06, 2.94, 2.36], [2.95, 11.47, 0.22], [7.35, 3.98, 1.65], [5.19, 1.58, 1.66], [0.08, 2.49, 4.83], [8.98, 0.81, 4.52], [0.52, 10.91, 9.47], [9.46, 10.23, 11.5]], "La": [[7.46, 9.94, 5.57], [0.35, 5.68, 4.88], [7.7, 7.41, 0.52], [11.38, 0.05, 2.14], [11.25, 5.25, 0.96], [5.26, 9.15, 2.51], [1.3, 2.24, 10.52], [2.66, 10.91, 4.39], [4.79, 4.63, 3.98], [9.4, 1.83, 11.19], [6.12, 5.12, 7.29], [6.56, 8.46, 8.81], [2.46, 5.68, 8.31], [3.74, 11.13, 8.1], [10.68, 2.62, 7.69], [2.1, 2.88, 2.41], [3.01, 2.92, 6.48], [9.67, 7.19, 7.33], [8.33, 4.67, 10.09], [4.21, 7.88, 5.76], [1.69, 8.13, 2.23], [6.4, 0.11, 10.57], [3.24, 8.62, 10.52]], "N": [[7.81, 8.22, 2.73], [5.99, 0.06, 2.48], [9.76, 6.37, 11.16], [1.54, 6.97, 11.52], [7.45, 0.79, 5.51], [2.68, 3.0, 8.74], [2.24, 11.25, 10.03], [10.58, 9.28, 1.09], [7.23, 4.55, 3.45], [4.3, 2.42, 3.05], [3.19, 8.21, 8.12], [9.46, 6.1, 5.39], [6.82, 2.29, 0.94], [1.11, 1.16, 4.07], [10.65, 11.38, 10.61], [8.45, 9.29, 10.23], [3.84, 5.47, 6.4], [0.72, 3.67, 6.17], [9.08, 1.5, 2.83], [10.22, 1.57, 5.63], [10.91, 3.83, 3.67]], "O": [[5.59, 3.08, 6.01], [4.35, 1.07, 0.13], [5.09, 9.94, 9.92], [8.35, 1.23, 9.16], [1.68, 9.97, 6.43], [4.12, 5.44, 9.87], [7.75, 6.38, 8.74], [0.59, 7.14, 7.04], [3.15, 9.97, 1.13], [10.67, 3.41, 9.98], [9.71, 9.49, 6.82], [1.78, 0.89, 1.09], [8.49, 3.64, 7.17], [6.35, 3.7, 8.99], [0.53, 9.8, 3.64], [3.73, 0.73, 6.05], [5.19, 10.16, 4.95], [6.67, 7.68, 6.43], [2.75, 5.3, 2.59], [9.52, 10.63, 4.25], [11.35, 6.85, 2.8], [11.39, 0.22, 7.99], [9.12, 3.92, 1.21], [2.76, 3.63, 0.15], [3.22, 8.65, 3.77], [0.45, 9.16, 9.0], [8.33, 11.37, 0.69], [4.81, 7.63, 0.62], [7.11, 10.44, 7.87], [5.28, 1.19, 8.86], [5.33, 6.92, 3.94], [6.87, 5.21, 0.42], [11.31, 2.52, 1.16]], "Y": [[7.45, 6.69, 4.24], [10.01, 8.65, 3.11], [5.48, 1.04, 4.6], [11.13, 8.05, 10.81], [6.98, 1.91, 7.5], [9.23, 10.77, 8.61], [11.22, 10.93, 5.81], [8.85, 3.85, 4.96], [3.54, 5.72, 0.49], [4.49, 3.13, 10.04]]}}, "density": {"method": "The volume that VASP's r²SCAN+rVV10 gave after the learned potential's quench.", "known_error": "It was 4% from the measured density (root mean square) in 45 oxide glasses and dense films.", "g_per_cm3": 5.61}, "thermal_conductivity": {"method": "Calculated by the harmonic theory of Allen and Feldman, in r²SCAN+rVV10 without spin, by our plane-wave PAW DFT code. That relaxed the cell's atoms again at its volume, to 0.003 eV/Å, and found its force constants by perturbation theory, at 500 eV and Γ. They were interpolated to 4×4×4 wavevectors, with the long-ranged forces of the Born charges. A mode's diffusivity sums its couplings to the others by the heat flux, and we gave that sum's delta function a Gaussian's standard deviation of 0.97 meV, which is four spacings of the lower half of the modes. The modes have Bose–Einstein statistics, and the structure is frozen at every temperature. Anharmonicity, the long free paths of sound waves, any electrons' heat and a film's interfaces are left out.", "known_error": "It usually reads low, and it failed its check on films. For about 55 bulk oxide glasses at room temperature, it gave a median 0.8 of the measured value, and 0.65 to 1.1 for eight in ten. About a quarter of those were measured as diffusivities, which we multiplied by our own heat capacities. For 19 oxide and nitride films the median was 0.8 too, but that range was 0.5 to 1.6, and it predicted the changes between one laboratory's films no better than assuming none. In–Zn and In–Ga–Zn oxides read 0.45 to 0.75, and no oxide of Hf or Zr could be checked. Other temperatures are nearly unchecked, and the cold values can be much lower still, as Si₃N₄'s was at 100 K.", "cautions": ["Some of these results are doubtful; see the notes after them."], "at_300_k_w_per_m_k": 0.773, "along_x_y_and_z_at_300_k_w_per_m_k": [0.785, 0.753, 0.783], "by_temperature_w_per_m_k": {"100 K": 0.411, "150 K": 0.559, "200 K": 0.66, "250 K": 0.728, "300 K": 0.773, "400 K": 0.827, "500 K": 0.856, "600 K": 0.873}, "notes_on_the_results": {"cautions": ["In this cell, some interpolated modes away from Γ are imaginary, and are left out."]}}, "dielectric_response": {"method": "Perturbation theory in r²SCAN+rVV10 by our DFT code, on a shifted 2×2×2 mesh, with the ions' part from the harmonic modes at Γ. One soft mode can dominate that part in a cell.", "known_error": "These weren't themselves checked against measurements. In 356 oxide cells both constants were a median 2% above those of a method in VASP, whose static constant erred by about 25% against measured oxides. That one was 1.6 to 1.8 times too high for five of nine films with much La or Zr, and only 0.4 to 0.6 of the four highest measured constants, those of Nb₂O₅, SrTa₂O₆, LaLuO₃ and a bismuth borate.", "electronic_dielectric_constant": 5.13, "static_dielectric_constant": 27.3, "mean_born_charges_e": {"Al": 2.49, "La": 4.0, "N": -3.09, "O": -2.64, "Y": 3.53}}, "run_times": ["r²SCAN+rVV10 relaxation, perturbation theory with a field and Allen–Feldman sums in our DFT code (97 atoms): 647 s on 16 vCPUs (AMD EPYC)."]}